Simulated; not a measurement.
{"material": "amorphous Ge₂₁Te₄₆S₂₅Se₈", "family": "selector and phase-change alloys", "design": {"base": "Te", "second": "Se", "second_percent": 8, "third": "Ge", "third_percent": 21, "fourth": "S", "fourth_percent": 25}, "nominal_atomic_percent": {"Ge": 21.0, "S": 25.0, "Se": 8.0, "Te": 46.0}, "method": "One cell of this glass, which learned potentials quenched from the melt and DFT then relaxed. One cell's values scatter about the glass's. The melts were cooled under a load, which was chosen to bring six trial glasses near their measured densities. So fast a quench leaves more disorder than a real glass has, and the composition may really crystallise or unmix. VASP then calculated the cells in r²SCAN+rVV10 at one k-point, without spin. A cell counts as relaxed if no force is over 0.15 eV/Å. A learned potential proposes how the ions follow a strain or a field, and directions in which it slides are pinned. That can leave one cell's modulus a fifth too high. The moduli are Voigt's averages, an upper bound. Neighbours are counted within 0.4 Å of the sum of their covalent radii but not across four-membered rings, and their means are over the atoms. The mean bond length averages each kind of bond's median. The formation energy is from the elements' crystals and molecules, whose runs had their own cutoff and k-meshes, with no correction. The electrons' responses are plain r²SCAN's. The spectrum is of independent electrons on a finer mesh, with the empty bands raised by HSE06's shift. Tauc's line is fitted where α is 100,000 to 400,000 per cm. The index is at 1550 nm, from that spectrum alone. The index leaves out the defects' absorption, below the Tauc gap or under 0.25 eV in r²SCAN. A nearly gapless cell's index can be a fifth from the others'.", "check_against_measurements": {"summary": "Against measurements on chalcogenide films and glasses, this method's mean error, and its root-mean-square error in a change, were: density 3% low and 4% (32 cases, and 1 with no value); Young's modulus 14% low and 20% (32 cases); index 7% high and 11% (18 cases); dielectric constant κ 4% high and 24% (8 cases, and 2 with no value); Tauc gap 22% low and 29% (27 cases). Over amorphous materials of all sorts, they were 1% high and 2% for 50 bond lengths, and 1% high and 13% for 53 coordination numbers. Between like materials the Tauc gap did no better than predicting no change. There were too few cases to judge dielectric constant κ. No formation energy or thermal conductivity was compared.", "properties": {"density": {"bar": "met", "least_change_taken_as_resolved": "10%"}, "Young's modulus": {"bar": "missed, with an error in a change of 20%, against a bar of 13% and 44% for predicting no change", "least_change_taken_as_resolved": "22%"}, "refractive index": {"bar": "missed, with an error in a change of 11%, against a bar of 3.5% and 22% for predicting no change", "least_change_taken_as_resolved": "13%"}, "mean bond length": {"bar": "missed, with an error in a change of 2.7% among films, against a bar of 2% and 22% for predicting no change", "least_change_taken_as_resolved": "4%"}, "mean coordination number": {"bar": "missed, with an error in a change of 13% (15% among films), against a bar of 10% and 69% for predicting no change", "least_change_taken_as_resolved": "17%"}}, "failed": {"Tauc gap, between like materials": "an error in a change of 29%, against a bar of 9% and 24% for predicting no change"}}, "atoms_in_the_cell": {"Ge": 21, "S": 25, "Se": 8, "Te": 46}, "density_g_per_cm3": 4.542, "youngs_modulus_gpa": 20.763, "mean_coordination": 2.48, "mean_bond_length_angstrom": 2.496, "formation_energy_ev_per_atom": -0.083, "static_dielectric_constant": 25.555, "refractive_index": 3.416, "tauc_gap_ev": 0.861, "bulk_modulus_gpa": 15.351, "shear_modulus_gpa": 8.145, "electronic_dielectric_constant": 10.751, "hse06_gap_between_levels_at_gamma_ev": 0.957, "failures": [], "structure_from_the_learned_potential": {"cubic_cell_side_angstrom": 14.72, "positions_angstrom": {"Ge": [[4.258, 11.588, 3.019], [2.463, 2.592, 7.546], [7.445, 3.624, 3.287], [5.468, 12.165, 12.351], [4.668, 0.166, 11.045], [8.944, 9.353, 4.543], [10.657, 4.475, 1.689], [5.826, 1.115, 7.732], [5.296, 9.701, 0.154], [14.371, 3.486, 9.245], [8.055, 1.323, 5.778], [0.262, 4.862, 6.061], [11.334, 0.407, 4.859], [11.442, 11.6, 3.897], [2.447, 2.101, 2.14], [10.274, 11.043, 7.173], [14.084, 6.4, 2.853], [2.691, 3.004, 10.903], [13.72, 2.795, 3.455], [12.191, 13.848, 8.141], [8.305, 6.627, 5.292]], "S": [[2.581, 0.792, 10.642], [6.901, 2.896, 6.889], [4.146, 10.512, 13.08], [11.956, 1.48, 2.967], [7.04, 14.262, 6.688], [11.98, 6.951, 3.355], [0.767, 1.469, 3.562], [0.082, 5.461, 8.216], [0.388, 6.728, 4.862], [10.103, 13.173, 7.822], [2.239, 3.891, 5.732], [10.189, 1.658, 6.324], [10.073, 10.179, 2.838], [14.116, 4.339, 1.869], [7.775, 1.398, 3.575], [0.477, 1.776, 8.1], [8.334, 10.927, 5.985], [10.093, 7.883, 5.741], [10.881, 6.791, 1.625], [3.462, 3.926, 9.008], [4.592, 12.764, 10.351], [3.857, 9.709, 1.861], [6.208, 1.358, 9.915], [0.562, 3.63, 11.276], [7.326, 8.001, 3.802]], "Se": [[12.226, 10.63, 5.906], [9.948, 13.471, 3.946], [9.236, 4.587, 4.564], [13.601, 12.219, 9.171], [13.026, 3.688, 5.517], [11.823, 0.608, 9.966], [13.247, 14.448, 6.067], [3.645, 0.619, 7.017]], "Te": [[7.46, 10.971, 0.706], [3.562, 4.495, 2.086], [5.137, 4.322, 4.31], [5.32, 14.489, 13.506], [11.514, 11.951, 12.722], [14.097, 14.395, 12.207], [14.174, 9.264, 12.006], [11.11, 13.542, 0.199], [13.425, 12.005, 2.324], [4.944, 10.778, 5.423], [1.785, 1.727, 14.417], [9.123, 1.202, 0.332], [5.68, 7.625, 11.758], [7.83, 11.196, 12.005], [7.986, 4.134, 0.802], [9.376, 4.276, 12.394], [0.824, 12.171, 7.449], [11.813, 3.122, 9.322], [1.538, 12.7, 12.504], [5.526, 9.222, 8.75], [2.324, 8.128, 7.644], [11.501, 5.954, 8.089], [11.771, 3.917, 13.794], [1.685, 7.608, 11.973], [6.879, 6.558, 7.475], [0.43, 10.829, 14.126], [6.145, 4.982, 11.188], [7.447, 11.118, 9.25], [12.712, 8.35, 8.913], [0.755, 7.977, 1.333], [8.938, 5.654, 9.161], [6.036, 13.138, 1.895], [10.243, 9.597, 9.343], [8.659, 1.599, 12.402], [0.972, 5.852, 13.959], [3.29, 8.617, 5.042], [0.494, 10.236, 3.52], [12.729, 6.461, 12.897], [4.083, 0.451, 3.332], [2.122, 13.023, 3.235], [4.222, 3.67, 12.862], [2.611, 10.593, 8.824], [10.831, 9.685, 14.271], [10.22, 7.754, 12.427], [5.782, 7.197, 14.564], [13.89, 0.46, 0.097]]}}, "structure_relaxed_by_dft": {"cubic_cell_side_angstrom": 14.778, "positions_angstrom": {"Ge": [[4.197, 11.617, 2.885], [2.482, 2.688, 7.665], [7.513, 3.676, 3.349], [5.559, 12.192, 12.303], [4.786, 0.176, 11.025], [8.866, 9.385, 4.704], [10.687, 4.574, 1.661], [5.909, 1.208, 7.736], [5.16, 9.729, 14.77], [14.398, 3.462, 9.329], [8.171, 1.334, 5.769], [0.247, 4.907, 6.2], [11.435, 0.364, 4.833], [11.395, 11.567, 3.867], [2.551, 2.175, 2.135], [10.372, 11.061, 7.204], [14.101, 6.422, 2.974], [2.655, 2.921, 11.029], [13.834, 2.798, 3.554], [12.331, 13.862, 8.135], [8.229, 6.644, 5.459]], "S": [[2.661, 0.718, 10.631], [7.098, 2.945, 6.921], [4.113, 10.591, 12.953], [12.087, 1.48, 2.98], [7.081, 14.374, 6.684], [11.996, 7.001, 3.452], [0.91, 1.569, 3.623], [0.074, 5.466, 8.367], [0.304, 6.791, 5.008], [10.227, 13.205, 7.858], [2.27, 4.034, 5.885], [10.313, 1.636, 6.302], [9.944, 10.126, 2.926], [14.131, 4.368, 1.978], [7.872, 1.437, 3.563], [0.51, 1.781, 8.165], [8.379, 11.069, 6.072], [10.002, 7.909, 5.944], [11.009, 6.893, 1.66], [3.448, 3.978, 9.21], [4.791, 12.842, 10.272], [3.734, 9.75, 1.717], [6.288, 1.447, 9.918], [0.508, 3.503, 11.384], [7.18, 8.044, 4.065]], "Se": [[12.286, 10.638, 5.856], [9.983, 13.515, 3.944], [9.26, 4.669, 4.662], [13.777, 12.193, 9.064], [13.113, 3.657, 5.633], [11.948, 0.541, 9.999], [13.357, 14.499, 6.053], [3.728, 0.799, 6.971]], "Te": [[7.384, 10.805, 0.682], [3.631, 4.581, 2.154], [5.228, 4.391, 4.362], [5.439, 14.537, 13.488], [11.583, 11.987, 12.912], [14.255, 14.342, 12.102], [14.484, 9.235, 11.923], [11.09, 13.852, 0.096], [13.254, 11.833, 2.112], [4.967, 10.784, 5.247], [1.874, 1.787, 14.453], [9.17, 1.419, 0.266], [5.579, 7.533, 11.683], [7.855, 11.012, 11.989], [7.933, 4.331, 0.888], [9.21, 4.671, 12.601], [0.928, 12.264, 7.316], [11.832, 3.069, 9.464], [1.671, 12.836, 12.83], [5.835, 8.835, 8.416], [2.31, 8.217, 7.525], [11.462, 5.924, 8.294], [11.748, 4.148, 13.823], [1.804, 7.454, 12.162], [6.822, 6.292, 7.699], [0.479, 10.771, 14.134], [6.201, 4.9, 11.268], [7.505, 10.938, 9.257], [12.824, 8.34, 8.785], [0.654, 7.935, 1.347], [9.057, 5.682, 9.679], [6.055, 13.095, 1.778], [10.466, 9.638, 9.411], [8.64, 1.865, 12.421], [0.735, 5.752, 14.07], [3.193, 8.685, 4.909], [0.43, 10.312, 3.453], [12.728, 6.657, 12.905], [4.116, 0.404, 3.233], [2.057, 13.039, 3.149], [4.043, 3.462, 13.146], [2.61, 10.679, 8.715], [11.303, 9.776, 14.549], [10.182, 8.011, 12.654], [5.432, 7.193, 14.462], [13.529, 0.658, 14.485]]}}, "run_times": ["melt and quench on a learned NEP in LAMMPS, and an anneal on PET-MAD-S 1.6, 6 runs (100 atoms): 964 to 1,118 s each on 4 vCPUs (AMD EPYC).", "r²SCAN+rVV10 relaxation in VASP, 6 runs (100 atoms): 718 to 2,105 s each on 16 vCPUs (AMD EPYC, Intel Xeon).", "r²SCAN response to a field in VASP, with no result, 2 runs: 8,545 to 8,739 s each on 16 vCPUs (AMD EPYC).", "r²SCAN+rVV10 elastic constants in VASP, 6 runs (100 atoms): 1,000 to 1,912 s each on 16 vCPUs (AMD EPYC, Intel Xeon).", "HSE06 levels in VASP, 4 runs (100 atoms): 241 to 284 s each on 16 vCPUs (AMD EPYC).", "r²SCAN optical spectrum in VASP, 4 runs (100 atoms): 415 to 858 s each on 16 vCPUs (AMD EPYC, Intel Xeon).", "r²SCAN response to a field in VASP, 2 runs (100 atoms): 1,462 to 1,803 s each on 16 vCPUs (Intel Xeon).", "r²SCAN+rVV10 force constants in VASP, 2 runs (100 atoms): 677 to 791 s each on 16 vCPUs (AMD EPYC)."]}